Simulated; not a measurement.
{"formula": "LaCeCu2O2Se2", "space_group": "P4mm", "property": "band gap", "method": {"name": "HSE06, without phonons or spin–orbit coupling", "program": "dft", "known_error": "We have no test on such magnets, and in our tests on 44 magnetic insulators of 3d metals HSE06 missed the measured gap by 0.7 eV on average."}, "notes": ["The remaining notes are on the crystal's structure and ground state.", "r²SCAN leaves the 4f electron of trivalent Ce at the Fermi level, which can make an insulator a metal. A partly filled 4f shell has several states in r²SCAN, and a calculation can end in one that is up to 0.1 eV per atom above the lowest. r²SCAN binds monovalent Cu in oxides too weakly against divalent Cu and the metal, by about 0.1 eV for each Cu atom in our test against measurement. So it makes Cu₂O unstable against CuO and Cu, though the real one is stable.", "r²SCAN can choose the wrong magnetic order, or give one to a crystal that really has none."], "caution": "The crystal's structure or ground state is in some doubt; see the notes after the results.", "structure": {"cell": {"a": 4.037, "c": 8.797}, "sites": [["La", "1a", 0, 0, 0], ["Ce", "1b", 0.5, 0.5, 0.2796], ["Cu", "2c", 0.5, 0, 0.6383], ["O", "2c", 0.5, 0, 0.1425], ["Se", "1a", 0, 0, 0.471], ["Se", "1b", 0.5, 0.5, 0.808]], "relaxed_in": "r²SCAN", "starting_structure": "a calculated one from the Open Quantum Materials Database"}, "values": {"band_gap_eV": 2.63, "gap_type": null, "least_direct_gap_eV": null}, "ground_state": {"method": "r²SCAN", "program": "dft", "energy_above_hull_meV_per_atom": 23, "band_gap_eV": 0.45, "magnetic_order": "ferromagnetic", "kind_of_order_is_decided_in_this_method": false}, "notes_on_the_results": {"notes": ["Whether the gap is direct is left open, since the calculated cell, of 32 atoms, is nearly 4 copies of a smaller one, whose bands it folds together.", "The remaining notes are on the crystal's structure and ground state.", "The magnetic order is undecided, since the lowest states are too close to rank with confidence.", "The gap depends on the order: in r²SCAN and on the same k-points, another state, with opposed spins and no net moment, has a gap that is 0.11 eV wider.", "A distortion to a lower symmetry shifts atoms by up to 0.01 Å, which is averaged out in the structure that is given."]}, "run_times": {"this_property": ["HSE06 single point with band energies (32 atoms, 18 k-points, bands at 6 k-points, spin-polarised): 2.7 h on 32 vCPUs (Intel Xeon)."]}}